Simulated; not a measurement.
{"formula": "BaHfSi3O9", "space_group": "P-6c2", "property": "point defect", "of": {"defect": "La on Ba's site"}, "method": {"name": "HSE06 supercell at one k-point, with the atoms held where r²SCAN left them after a search in PBEsol, and corrected for its size", "program": "VASP 6.6.1, with our DFT code for the band gap and the permittivities, and pydefect 0.10.1 for the correction", "known_error": "Twenty donors' levels were 0.13 eV from measured ones on average, but the eight deeper than 0.1 eV were 0.3 off and the worst 1.2."}, "notes": ["Charges from +1 to −3 were calculated, in a supercell of 84 atoms whose images lie 10.0 Å apart. There, at one mean-value k-point, away from Γ, VASP relaxed 16 defect structures with PBEsol, and then, with r²SCAN, the best at each charge that the defect held. A relaxation stops, often at its first step in the second functional, once it is predicted to gain under 4 meV more in the first or 8 meV in the second, and that gain is counted. One that runs out of steps may have up to 50 meV left. The size correction (after Kumagai and Oba) uses a static permittivity of 8.5 to 8.9 by axis.", "Where La has a partly filled d or f shell, its levels are less sure, since its structures and spins come from semilocal functionals, and a hybrid too can misplace such a shell.", "Only the nearest neighbours are listed, so longer bonds may be left out.", "The remaining notes are on the crystal's structure and ground state.", "The gap in r²SCAN is typically 20 to 30% too narrow, by our tests."], "caution": "Some of these results are doubtful; see the notes after them.", "values": {"host_band_gap_eV": 6.48, "stable_charges": null, "transition_levels": [{"charges": "+1/0", "above_valence_band_eV": null, "below_conduction_band_eV": null}]}, "structure": {"cell": {"a": 6.772, "c": 10.021}, "sites": [["Ba", "2a", 0, 0, 0], ["Hf", "2c", "1/3", "2/3", 0], ["Si", "6k", 0.4443, 0.0529, 0.25], ["O", "6k", 0.4202, 0.2827, 0.25], ["O", "12l", 0.0869, 0.4081, 0.1165]], "relaxed_in": "r²SCAN", "starting_structure": "a calculated one from the Materials Project"}, "ground_state": {"method": "r²SCAN", "program": "our DFT code", "energy_above_hull_meV_per_atom": 0, "magnetic_order": "none"}, "notes_on_the_results": {"notes": ["VASP then ran HSE06 on three of the defect's structures and on the perfect cell, with the atoms held. Those are the states that were stable in r²SCAN or might become so, with any other spin that lay lowest in PBEsol but that neither of the two could hold, and the hybrid hasn't tested any other charge. The valence-band top is the perfect cell's highest level, moved by r²SCAN's step from its k-point to the true top, and the gap of 6.5 eV is HSE06's by our DFT code. These values leave out spin–orbit coupling, which hardly changes the ground state's gap.", "The study in r²SCAN has these doubts. At a charge of 0 the electron settles on La, whose empty 4f levels r²SCAN puts too low, so that charge's energy and levels aren't settled. The hybrid ran only on its structures, so a level beside a charge of 0 isn't settled here either.", "As the Fermi level rises through the gap, the defect's charge seems to go from +1 to 0. (+1/0) isn't settled, and came out 5.27 eV above the valence-band top and 1.20 eV below the conduction-band bottom. No negative state was found to be stable in the gap (though the crossing (0/−1) lies only 0.26 eV inside the conduction band).", "Counting from the valence-band top, the study from r²SCAN's energies, in the same gap, has (+1/0) at 5.21 eV. Not all of that study's levels are settled.", "At a charge of +1, it has 6 O at 2.57 Å, where Ba had 6 O at 2.78 Å. At a charge of 0, with one unpaired electron and 77% of the atoms' spin on one La, it has 6 O at 2.65 Å, where Ba had 6 O at 2.78 Å.", "HSE06 often makes so wide a gap too narrow, by a few tenths of an eV or, in the widest, by over 2 eV, so levels may lie further from one edge or both than is given, and one just inside the true gap may be missed."]}, "run_times": {"this_property": ["Our DFT code, r²SCAN single point (28 atoms, 48 k-points): 12 s on 4 vCPUs (AMD EPYC 9R45).", "Our DFT code, HSE06 single point with band energies (28 atoms, 18 k-points, bands at 1 k-point): 69 s on 16 vCPUs (AMD EPYC).", "Our DFT code, r²SCAN single point with band energies (28 atoms, 75 k-points, bands at 4 k-points): 25 s on 4 vCPUs (AMD EPYC).", "Our DFT code, r²SCAN DFPT Γ-point phonons, permittivity and Born charges with their ground state (28 atoms, 48 k-points, further k-points of its own for the field's response): 93 s on 16 vCPUs (AMD EPYC).", "pydefect, finite-size charge corrections, 19 runs: 2 to 3 s each on 4 vCPUs, summing to 44 s.", "Its runs, timed or not, include those on the perfect crystal, and the semilocal search for the defect's structures."]}}